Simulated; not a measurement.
{"formula": "K4MnMo4O15", "space_group": "P-3", "property": "refractive index and optical absorption", "method": {"name": "r²SCAN+U by independent particles, moved to HSE06's gap, without excitons, local fields, phonons or spin–orbit coupling", "program": "dft", "known_error": "We have no test on magnets, and in our tests on 54 other crystals with direct gaps over 1.2 eV, it missed the refractive index measured below the gap by 3% on average."}, "notes": ["In a magnet one shift for all transitions is crude, and those within an ion's own shell, which colour many such crystals, are missing.", "The onsets share the error of HSE06's gap. In our tests on 44 magnetic insulators of 3d metals, HSE06 missed the measured gap, mostly an edge of absorption, by 0.7 eV on average, and was usually too wide.", "Coordinates of k are in the reciprocal axes of the conventional cell.", "The remaining notes are on the crystal's structure and ground state.", "In our tests on oxides of divalent Mn or Ni, the gap in r²SCAN with a U was mostly too narrow, by up to 1.8 eV.", "r²SCAN+U can choose the wrong magnetic order, or give one to a crystal that really has none."], "caution": "Some of these results are doubtful; see the notes after them.", "structure": {"cell": {"a": 10.374, "c": 8.169}, "sites": [["K", "1a", 0, 0, 0], ["K", "1b", 0, 0, 0.5], ["K", "6g", 0.0889, 0.3917, 0.1384], ["Mn", "2d", "1/3", "2/3", 0.464], ["Mo", "2d", "1/3", "2/3", 0.8599], ["Mo", "6g", 0.0178, 0.3406, 0.6391], ["O", "6g", 0.0085, 0.2172, 0.7916], ["O", "6g", 0.017, 0.2744, 0.4437], ["O", "6g", 0.1409, 0.6361, 0.3388], ["O", "6g", 0.1757, 0.6548, 0.9511], ["O", "6g", 0.1875, 0.519, 0.6622]], "relaxed_in": "r²SCAN+U (U = 1.7 eV on Mn and 2.7 eV on Mo)", "starting_structure": "a calculated one from the Materials Project"}, "values": {"refractive_index_at_long_wavelengths": 1.91, "electronic_permittivity": 3.65, "refractive_index_at_589_nm": 1.96, "refractive_index_at_589_nm_by_polarisation": {"across c": 1.98, "along c": 1.92}, "birefringence_at_long_wavelengths": 0.042, "birefringence_at_589_nm": 0.054, "abbe_number": 26, "onset_of_direct_absorption_at_1_per_μm_eV": 4.04, "onset_above_band_gap_eV": 0.0, "onset_of_direct_absorption_at_10_per_μm_eV": 4.42, "direct_absorption_at_589_nm_per_μm": 0, "efficiency_of_an_ideal_solar_cell_0.5_μm_thick_by_direct_absorption_percent": 0.0}, "ground_state": {"method": "r²SCAN+U", "program": "dft", "energy_above_hull_meV_per_atom": 0, "magnetic_order": "antiferromagnetic"}, "notes_on_the_results": {"notes": ["Every transition is moved up by 0.92 eV, which makes the least direct gap 4.04 eV, as in HSE06. That is also its band gap.", "The transition across r²SCAN+U's least direct gap, at a point near k = (0.63, −0.31, 0.19), is forbidden or nearly so: its Kane energy 2|p|²/m is under 0.01 eV. The first transition at that point whose mean Kane energy is 1 eV or more lies 1.69 eV higher.", "Some polarisation reaches 1 per μm at 4.04 eV, but from 4.88 to 5.08 eV none does, and only at 5.10 eV do they all. By axis, it is first reached at 4.04 eV across c and 5.08 eV along c. In between, the strongest absorption falls back to 0.00 per μm, at 4.98 eV.", "Up to 11 eV, the mean ε₂, smoothed by 0.1 eV, has peaks of 1.1 at 4.5 eV, 6.9 at 6.2 eV and 4.1 at 8.4 eV.", "A weaker band lies below the main absorption, and the onset at 1 per μm may be either's."]}, "run_times": {"this_property": ["HSE06 single point with band energies (48 atoms, 9 k-points, bands at 4 k-points, spin-polarised): 2.0 min on 32 vCPUs (AMD EPYC).", "r²SCAN+U single point with independent-particle optics (48 atoms, 80 k-points, 403 bands, k·p interpolation between the k-points, spin-polarised): 6.0 min on 16 vCPUs (AMD EPYC).", "r²SCAN+U single point with independent-particle optics (48 atoms, 80 k-points, 1 k-point for the optics, 128 empty bands, spin-polarised): 3.8 min on 16 vCPUs (AMD EPYC).", "Together these used 3.7 vCPU-hours."]}}